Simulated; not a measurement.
{"series": "on several surfaces: GeCl₄ binds at X–H and loses Cl as HCl", "what_changes": "the surface", "about": "These values are gathered from the members' own records, and the series may have further members that aren't given here. A pair of members is compared in the methods that have both. The methods disagree on it if two put it in opposite orders, each by more than any stated margin, and it's otherwise too close to tell if one is within that margin. Signs are counted likewise. A percentage is null where the mean size is within the margin. Agreement between methods doesn't show that they're right.", "quantities": [{"quantity": "the barrier from the lowest earlier minimum on the surface to the saddle, in eV", "methods_and_checks": [{"for": ["Si(100)-(2×1), with one H on each dimer atom"], "about": "Plane-wave PAW DFT on slabs in VASP 6.6.1, with no zero-point terms. A learned potential proposed the structures, r²SCAN+rVV10 converged them, and any other method is a single point on those. This sort of step hasn't been checked against measurements. Where 17 of our saddles' energies from the gas were set against experiments, mostly for small molecules on silicon and metals, r²SCAN+rVV10 was off by 0.38 eV on average (70% of their mean size), and too low in 16. On the same structures the error was 0.30 eV (55%) in rev-vdW-DF2, 0.28 eV (51%) in RPBE. These checks, and any counts of repeated searches, are from calculations in our DFT code, another code. On our DFT code's structures for 81 cases, VASP's barriers and energies differed from that code's by a mean 0.016 eV in r²SCAN+rVV10 (1.4% of their mean size), by 0.009 eV or less in HSE06-D3(BJ) and RPBE (under 1%), and by 0.031 eV in rev-vdW-DF2 (3%). In the 38 quickest of 64 cases that were repeated whole, r²SCAN+rVV10's values differed by a median 0.013 eV (1%). But three of those searches ended with another path or site, and had values up to fourfold, or 1.5 eV, apart. RPBE has no dispersion term, so can put a state that dispersion binds, as it does a large adsorbed molecule, far too high. The methods' agreement is therefore also counted without it. A value “on a cluster” is a hybrid's on the slab, corrected to the named method on a cluster that is cut from it, and so isn't independent of that hybrid's."}, {"for": ["hydroxylated monoclinic HfO₂(-111), with 2.3 terminal OH and 2.3 bridging OH per nm²", "hydroxylated α-Al₂O₃(0001), with 15.3 bridging OH per nm²"], "about": "Plane-wave PAW DFT on slabs in VASP 6.6.1, with no zero-point terms. A learned potential proposed the structures, r²SCAN+rVV10 converged them, and any other method is a single point on those. This sort of step missed our check against measurements. Against 4 measured apparent activation energies, of silanes with silica's OH and of water with Al–CH₃, with zero-point terms added, r²SCAN+rVV10 was off by 0.27 eV on average (31% of their mean size), and too low in 2. On the same structures the error was 0.26 eV (30%) in HSE06-D3(BJ), 0.28 eV (33%) in rev-vdW-DF2, 0.48 eV (56%) in RPBE. Of 5 differences over 0.3 eV between those cases, r²SCAN+rVV10 had the right sign in 3, and was off by 0.45 eV (55%) on average. One reference was measured in supercritical CO₂, and one is our slope through two measured rates. No barrier of a metal precursor, or on a nitride, was checked. As a rough test of energies, one molecule's ligand exchanges in r²SCAN+rVV10 released this share of a whole cycle's measured heat, which includes the film's condensation: 72% for Al₂O₃. These checks, and any counts of repeated searches, are from calculations in our DFT code, another code. On our DFT code's structures for 81 cases, VASP's barriers and energies differed from that code's by a mean 0.016 eV in r²SCAN+rVV10 (1.4% of their mean size), by 0.009 eV or less in HSE06-D3(BJ) and RPBE (under 1%), and by 0.031 eV in rev-vdW-DF2 (3%). In the 38 quickest of 64 cases that were repeated whole, r²SCAN+rVV10's values differed by a median 0.013 eV (1%). But three of those searches ended with another path or site, and had values up to fourfold, or 1.5 eV, apart. RPBE has no dispersion term, so can put a state that dispersion binds, as it does a large adsorbed molecule, far too high. The methods' agreement is therefore also counted without it."}, {"for": ["α-cristobalite SiO₂(101) with 4.9 single silanols per nm²", "β-Si₃N₄(0001) with 6.0 NH₂ and 6.0 NH per nm²"], "about": "Plane-wave PAW DFT on slabs in VASP 6.6.1, with no zero-point terms. A learned potential proposed the structures, r²SCAN+rVV10 converged them, and any other method is a single point on those. This sort of step missed our check against measurements. Against 4 measured apparent activation energies, of silanes with silica's OH and of water with Al–CH₃, with zero-point terms added, r²SCAN+rVV10 was off by 0.27 eV on average (31% of their mean size), and too low in 2. On the same structures the error was 0.26 eV (30%) in HSE06-D3(BJ), 0.28 eV (33%) in rev-vdW-DF2, 0.48 eV (56%) in RPBE. Of 5 differences over 0.3 eV between those cases, r²SCAN+rVV10 had the right sign in 3, and was off by 0.45 eV (55%) on average. One reference was measured in supercritical CO₂, and one is our slope through two measured rates. No barrier of a metal precursor, or on a nitride, was checked. As a rough test of energies, one molecule's ligand exchanges in r²SCAN+rVV10 released this share of a whole cycle's measured heat, which includes the film's condensation: 72% for Al₂O₃. These checks, and any counts of repeated searches, are from calculations in our DFT code, another code. On our DFT code's structures for 81 cases, VASP's barriers and energies differed from that code's by a mean 0.016 eV in r²SCAN+rVV10 (1.4% of their mean size), by 0.009 eV or less in HSE06-D3(BJ) and RPBE (under 1%), and by 0.031 eV in rev-vdW-DF2 (3%). In the 38 quickest of 64 cases that were repeated whole, r²SCAN+rVV10's values differed by a median 0.013 eV (1%). But three of those searches ended with another path or site, and had values up to fourfold, or 1.5 eV, apart. RPBE has no dispersion term, so can put a state that dispersion binds, as it does a large adsorbed molecule, far too high. The methods' agreement is therefore also counted without it. A value “on a cluster” is a hybrid's on the slab, corrected to the named method on a cluster that is cut from it, and so isn't independent of that hybrid's."}], "members": [{"member": "Si(100)-(2×1), with one H on each dimer atom", "r²SCAN+rVV10": 1.64, "CCSD(T) on a cluster": 1.92, "HSE06-D3(BJ)": 1.64, "rev-vdW-DF2": 1.43, "RPBE": 2.11, "ωB97M-V on a cluster": 1.84}, {"member": "hydroxylated monoclinic HfO₂(-111), with 2.3 terminal OH and 2.3 bridging OH per nm²", "note": "Its own record lists a doubt. Its largest rise ends at a product far above its lowest. Its barrier is out of a deeper well, in which a ligand has passed to the surface. Its saddle is very loose, or another motion's.", "r²SCAN+rVV10": 1.1, "HSE06-D3(BJ)": 1.22, "rev-vdW-DF2": 0.99, "RPBE": 0.99}, {"member": "hydroxylated α-Al₂O₃(0001), with 15.3 bridging OH per nm²", "note": "Its own record lists a doubt. Its largest rise ends at a product far above its lowest.", "r²SCAN+rVV10": 0.57, "HSE06-D3(BJ)": 0.58, "rev-vdW-DF2": 0.53, "RPBE": 1.07}, {"member": "α-cristobalite SiO₂(101) with 4.9 single silanols per nm²", "note": "Its own record lists a doubt.", "r²SCAN+rVV10": 0.8, "CCSD(T) on a cluster": 0.92, "HSE06-D3(BJ)": 0.82, "rev-vdW-DF2": 0.8, "RPBE": 1.07, "ωB97M-V on a cluster": 0.84}, {"member": "β-Si₃N₄(0001) with 6.0 NH₂ and 6.0 NH per nm²", "note": "Its own record lists a doubt.", "r²SCAN+rVV10": 0.55, "HSE06-D3(BJ)": 0.59, "rev-vdW-DF2": 0.58, "RPBE": 0.56, "ωB97M-V on a cluster": 0.57}], "agreement": {"margin": 0.03, "all methods but CCSD(T) on a cluster and RPBE and ωB97M-V on a cluster": {"on_each_member's_sign": {"agree": 5, "disagree": 0}, "on_each_pair's_order": {"agree": 9, "disagree": 0, "too_close_to_tell": 1}}, "all methods": {"on_each_member's_sign": {"agree": 5, "disagree": 0}, "on_each_pair's_order": {"agree": 6, "disagree": 3, "too_close_to_tell": 1}}, "HSE06-D3(BJ) against r²SCAN+rVV10": {"on_each_member's_sign": {"agree": 5, "disagree": 0}, "on_each_pair's_order": {"agree": 9, "disagree": 0, "too_close_to_tell": 1}, "mean_difference": 0.038, "mean_absolute_difference_as_percent_of_the_mean_size": 4.1, "mean_absolute_difference_in_changes_between_members_as_percent_of_their_mean_size": 10.0}, "rev-vdW-DF2 against r²SCAN+rVV10": {"on_each_member's_sign": {"agree": 5, "disagree": 0}, "on_each_pair's_order": {"agree": 9, "disagree": 0, "too_close_to_tell": 1}, "mean_difference": -0.066, "mean_absolute_difference_as_percent_of_the_mean_size": 8.4, "mean_absolute_difference_in_changes_between_members_as_percent_of_their_mean_size": 21.8}, "RPBE against r²SCAN+rVV10": {"on_each_member's_sign": {"agree": 5, "disagree": 0}, "on_each_pair's_order": {"agree": 6, "disagree": 2, "too_close_to_tell": 2}, "mean_difference": 0.228, "mean_absolute_difference_as_percent_of_the_mean_size": 29.2, "mean_absolute_difference_in_changes_between_members_as_percent_of_their_mean_size": 62.0}, "ωB97M-V on a cluster against r²SCAN+rVV10": {"on_each_member's_sign": {"agree": 3, "disagree": 0}, "on_each_pair's_order": {"agree": 3, "disagree": 0}, "mean_difference": 0.0867, "mean_absolute_difference_as_percent_of_the_mean_size": 8.7, "mean_absolute_difference_in_changes_between_members_as_percent_of_their_mean_size": 16.5}, "CCSD(T) on a cluster against r²SCAN+rVV10": {"on_each_member's_sign": {"agree": 2, "disagree": 0}, "on_each_pair's_order": {"agree": 1, "disagree": 0}, "mean_difference": 0.2, "mean_absolute_difference_as_percent_of_the_mean_size": 16.4, "mean_absolute_difference_in_changes_between_members_as_percent_of_their_mean_size": 19.0}}}, {"quantity": "the largest rise on the whole way from the reactants to the products, any desorption included, in eV", "methods_and_checks": [{"for": ["Si(100)-(2×1), with one H on each dimer atom"], "about": "Plane-wave PAW DFT on slabs in VASP 6.6.1, with no zero-point terms. A learned potential proposed the structures, r²SCAN+rVV10 converged them, and any other method is a single point on those. This sort of step hasn't been checked against measurements. Where 17 of our saddles' energies from the gas were set against experiments, mostly for small molecules on silicon and metals, r²SCAN+rVV10 was off by 0.38 eV on average (70% of their mean size), and too low in 16. On the same structures the error was 0.30 eV (55%) in rev-vdW-DF2, 0.28 eV (51%) in RPBE. These checks, and any counts of repeated searches, are from calculations in our DFT code, another code. On our DFT code's structures for 81 cases, VASP's barriers and energies differed from that code's by a mean 0.016 eV in r²SCAN+rVV10 (1.4% of their mean size), by 0.009 eV or less in HSE06-D3(BJ) and RPBE (under 1%), and by 0.031 eV in rev-vdW-DF2 (3%). In the 38 quickest of 64 cases that were repeated whole, r²SCAN+rVV10's values differed by a median 0.013 eV (1%). But three of those searches ended with another path or site, and had values up to fourfold, or 1.5 eV, apart. RPBE has no dispersion term, so can put a state that dispersion binds, as it does a large adsorbed molecule, far too high. The methods' agreement is therefore also counted without it. A value “on a cluster” is a hybrid's on the slab, corrected to the named method on a cluster that is cut from it, and so isn't independent of that hybrid's."}, {"for": ["hydroxylated monoclinic HfO₂(-111), with 2.3 terminal OH and 2.3 bridging OH per nm²", "hydroxylated α-Al₂O₃(0001), with 15.3 bridging OH per nm²"], "about": "Plane-wave PAW DFT on slabs in VASP 6.6.1, with no zero-point terms. A learned potential proposed the structures, r²SCAN+rVV10 converged them, and any other method is a single point on those. This sort of step missed our check against measurements. Against 4 measured apparent activation energies, of silanes with silica's OH and of water with Al–CH₃, with zero-point terms added, r²SCAN+rVV10 was off by 0.27 eV on average (31% of their mean size), and too low in 2. On the same structures the error was 0.26 eV (30%) in HSE06-D3(BJ), 0.28 eV (33%) in rev-vdW-DF2, 0.48 eV (56%) in RPBE. Of 5 differences over 0.3 eV between those cases, r²SCAN+rVV10 had the right sign in 3, and was off by 0.45 eV (55%) on average. One reference was measured in supercritical CO₂, and one is our slope through two measured rates. No barrier of a metal precursor, or on a nitride, was checked. As a rough test of energies, one molecule's ligand exchanges in r²SCAN+rVV10 released this share of a whole cycle's measured heat, which includes the film's condensation: 72% for Al₂O₃. These checks, and any counts of repeated searches, are from calculations in our DFT code, another code. On our DFT code's structures for 81 cases, VASP's barriers and energies differed from that code's by a mean 0.016 eV in r²SCAN+rVV10 (1.4% of their mean size), by 0.009 eV or less in HSE06-D3(BJ) and RPBE (under 1%), and by 0.031 eV in rev-vdW-DF2 (3%). In the 38 quickest of 64 cases that were repeated whole, r²SCAN+rVV10's values differed by a median 0.013 eV (1%). But three of those searches ended with another path or site, and had values up to fourfold, or 1.5 eV, apart. RPBE has no dispersion term, so can put a state that dispersion binds, as it does a large adsorbed molecule, far too high. The methods' agreement is therefore also counted without it."}, {"for": ["α-cristobalite SiO₂(101) with 4.9 single silanols per nm²", "β-Si₃N₄(0001) with 6.0 NH₂ and 6.0 NH per nm²"], "about": "Plane-wave PAW DFT on slabs in VASP 6.6.1, with no zero-point terms. A learned potential proposed the structures, r²SCAN+rVV10 converged them, and any other method is a single point on those. This sort of step missed our check against measurements. Against 4 measured apparent activation energies, of silanes with silica's OH and of water with Al–CH₃, with zero-point terms added, r²SCAN+rVV10 was off by 0.27 eV on average (31% of their mean size), and too low in 2. On the same structures the error was 0.26 eV (30%) in HSE06-D3(BJ), 0.28 eV (33%) in rev-vdW-DF2, 0.48 eV (56%) in RPBE. Of 5 differences over 0.3 eV between those cases, r²SCAN+rVV10 had the right sign in 3, and was off by 0.45 eV (55%) on average. One reference was measured in supercritical CO₂, and one is our slope through two measured rates. No barrier of a metal precursor, or on a nitride, was checked. As a rough test of energies, one molecule's ligand exchanges in r²SCAN+rVV10 released this share of a whole cycle's measured heat, which includes the film's condensation: 72% for Al₂O₃. These checks, and any counts of repeated searches, are from calculations in our DFT code, another code. On our DFT code's structures for 81 cases, VASP's barriers and energies differed from that code's by a mean 0.016 eV in r²SCAN+rVV10 (1.4% of their mean size), by 0.009 eV or less in HSE06-D3(BJ) and RPBE (under 1%), and by 0.031 eV in rev-vdW-DF2 (3%). In the 38 quickest of 64 cases that were repeated whole, r²SCAN+rVV10's values differed by a median 0.013 eV (1%). But three of those searches ended with another path or site, and had values up to fourfold, or 1.5 eV, apart. RPBE has no dispersion term, so can put a state that dispersion binds, as it does a large adsorbed molecule, far too high. The methods' agreement is therefore also counted without it. A value “on a cluster” is a hybrid's on the slab, corrected to the named method on a cluster that is cut from it, and so isn't independent of that hybrid's."}], "members": [{"member": "Si(100)-(2×1), with one H on each dimer atom", "r²SCAN+rVV10": 1.64, "CCSD(T) on a cluster": 1.92, "HSE06-D3(BJ)": 1.64, "rev-vdW-DF2": 1.43, "RPBE": 2.37, "ωB97M-V on a cluster": 1.84}, {"member": "hydroxylated monoclinic HfO₂(-111), with 2.3 terminal OH and 2.3 bridging OH per nm²", "note": "Its own record lists a doubt. Its largest rise ends at a product far above its lowest. Its barrier is out of a deeper well, in which a ligand has passed to the surface.", "r²SCAN+rVV10": 1.7, "HSE06-D3(BJ)": 1.82, "rev-vdW-DF2": 1.51, "RPBE": 0.99}, {"member": "hydroxylated α-Al₂O₃(0001), with 15.3 bridging OH per nm²", "note": "Its own record lists a doubt. Its largest rise ends at a product far above its lowest.", "r²SCAN+rVV10": 0.6, "HSE06-D3(BJ)": 0.6, "rev-vdW-DF2": 0.61, "RPBE": 1.3}, {"member": "α-cristobalite SiO₂(101) with 4.9 single silanols per nm²", "note": "Its own record lists a doubt.", "r²SCAN+rVV10": 0.8, "CCSD(T) on a cluster": 0.92, "HSE06-D3(BJ)": 0.82, "rev-vdW-DF2": 0.8, "RPBE": 1.34, "ωB97M-V on a cluster": 0.84}, {"member": "β-Si₃N₄(0001) with 6.0 NH₂ and 6.0 NH per nm²", "note": "Other bonds changed too, so its value isn't this step's."}], "agreement": {"margin": 0.03, "all methods but CCSD(T) on a cluster and RPBE and ωB97M-V on a cluster": {"on_each_member's_sign": {"agree": 4, "disagree": 0}, "on_each_pair's_order": {"agree": 6, "disagree": 0}}, "all methods": {"on_each_member's_sign": {"agree": 4, "disagree": 0}, "on_each_pair's_order": {"agree": 3, "disagree": 3}}, "HSE06-D3(BJ) against r²SCAN+rVV10": {"on_each_member's_sign": {"agree": 4, "disagree": 0}, "on_each_pair's_order": {"agree": 6, "disagree": 0}, "mean_difference": 0.035, "mean_absolute_difference_as_percent_of_the_mean_size": 3.0, "mean_absolute_difference_in_changes_between_members_as_percent_of_their_mean_size": 9.2}, "rev-vdW-DF2 against r²SCAN+rVV10": {"on_each_member's_sign": {"agree": 4, "disagree": 0}, "on_each_pair's_order": {"agree": 6, "disagree": 0}, "mean_difference": -0.0975, "mean_absolute_difference_as_percent_of_the_mean_size": 8.6, "mean_absolute_difference_in_changes_between_members_as_percent_of_their_mean_size": 20.5}, "RPBE against r²SCAN+rVV10": {"on_each_member's_sign": {"agree": 4, "disagree": 0}, "on_each_pair's_order": {"agree": 3, "disagree": 3}, "mean_difference": 0.315, "mean_absolute_difference_as_percent_of_the_mean_size": 56.5, "mean_absolute_difference_in_changes_between_members_as_percent_of_their_mean_size": 108.2}, "CCSD(T) on a cluster against r²SCAN+rVV10": {"on_each_member's_sign": {"agree": 2, "disagree": 0}, "on_each_pair's_order": {"agree": 1, "disagree": 0}, "mean_difference": 0.2, "mean_absolute_difference_as_percent_of_the_mean_size": 16.4, "mean_absolute_difference_in_changes_between_members_as_percent_of_their_mean_size": 19.0}, "ωB97M-V on a cluster against r²SCAN+rVV10": {"on_each_member's_sign": {"agree": 2, "disagree": 0}, "on_each_pair's_order": {"agree": 1, "disagree": 0}, "mean_difference": 0.12, "mean_absolute_difference_as_percent_of_the_mean_size": 9.8, "mean_absolute_difference_in_changes_between_members_as_percent_of_their_mean_size": 19.0}}}, {"quantity": "the saddle's energy from the gas, in eV", "methods_and_checks": [{"for": ["Si(100)-(2×1), with one H on each dimer atom"], "about": "Plane-wave PAW DFT on slabs in VASP 6.6.1, with no zero-point terms. A learned potential proposed the structures, r²SCAN+rVV10 converged them, and any other method is a single point on those. This sort of step hasn't been checked against measurements. Where 17 of our saddles' energies from the gas were set against experiments, mostly for small molecules on silicon and metals, r²SCAN+rVV10 was off by 0.38 eV on average (70% of their mean size), and too low in 16. On the same structures the error was 0.30 eV (55%) in rev-vdW-DF2, 0.28 eV (51%) in RPBE. These checks, and any counts of repeated searches, are from calculations in our DFT code, another code. On our DFT code's structures for 81 cases, VASP's barriers and energies differed from that code's by a mean 0.016 eV in r²SCAN+rVV10 (1.4% of their mean size), by 0.009 eV or less in HSE06-D3(BJ) and RPBE (under 1%), and by 0.031 eV in rev-vdW-DF2 (3%). In the 38 quickest of 64 cases that were repeated whole, r²SCAN+rVV10's values differed by a median 0.013 eV (1%). But three of those searches ended with another path or site, and had values up to fourfold, or 1.5 eV, apart. RPBE has no dispersion term, so can put a state that dispersion binds, as it does a large adsorbed molecule, far too high. The methods' agreement is therefore also counted without it. A value “on a cluster” is a hybrid's on the slab, corrected to the named method on a cluster that is cut from it, and so isn't independent of that hybrid's."}, {"for": ["hydroxylated monoclinic HfO₂(-111), with 2.3 terminal OH and 2.3 bridging OH per nm²", "hydroxylated α-Al₂O₃(0001), with 15.3 bridging OH per nm²"], "about": "Plane-wave PAW DFT on slabs in VASP 6.6.1, with no zero-point terms. A learned potential proposed the structures, r²SCAN+rVV10 converged them, and any other method is a single point on those. This sort of step missed our check against measurements. Against 4 measured apparent activation energies, of silanes with silica's OH and of water with Al–CH₃, with zero-point terms added, r²SCAN+rVV10 was off by 0.27 eV on average (31% of their mean size), and too low in 2. On the same structures the error was 0.26 eV (30%) in HSE06-D3(BJ), 0.28 eV (33%) in rev-vdW-DF2, 0.48 eV (56%) in RPBE. Of 5 differences over 0.3 eV between those cases, r²SCAN+rVV10 had the right sign in 3, and was off by 0.45 eV (55%) on average. One reference was measured in supercritical CO₂, and one is our slope through two measured rates. No barrier of a metal precursor, or on a nitride, was checked. As a rough test of energies, one molecule's ligand exchanges in r²SCAN+rVV10 released this share of a whole cycle's measured heat, which includes the film's condensation: 72% for Al₂O₃. These checks, and any counts of repeated searches, are from calculations in our DFT code, another code. On our DFT code's structures for 81 cases, VASP's barriers and energies differed from that code's by a mean 0.016 eV in r²SCAN+rVV10 (1.4% of their mean size), by 0.009 eV or less in HSE06-D3(BJ) and RPBE (under 1%), and by 0.031 eV in rev-vdW-DF2 (3%). In the 38 quickest of 64 cases that were repeated whole, r²SCAN+rVV10's values differed by a median 0.013 eV (1%). But three of those searches ended with another path or site, and had values up to fourfold, or 1.5 eV, apart. RPBE has no dispersion term, so can put a state that dispersion binds, as it does a large adsorbed molecule, far too high. The methods' agreement is therefore also counted without it."}, {"for": ["α-cristobalite SiO₂(101) with 4.9 single silanols per nm²", "β-Si₃N₄(0001) with 6.0 NH₂ and 6.0 NH per nm²"], "about": "Plane-wave PAW DFT on slabs in VASP 6.6.1, with no zero-point terms. A learned potential proposed the structures, r²SCAN+rVV10 converged them, and any other method is a single point on those. This sort of step missed our check against measurements. Against 4 measured apparent activation energies, of silanes with silica's OH and of water with Al–CH₃, with zero-point terms added, r²SCAN+rVV10 was off by 0.27 eV on average (31% of their mean size), and too low in 2. On the same structures the error was 0.26 eV (30%) in HSE06-D3(BJ), 0.28 eV (33%) in rev-vdW-DF2, 0.48 eV (56%) in RPBE. Of 5 differences over 0.3 eV between those cases, r²SCAN+rVV10 had the right sign in 3, and was off by 0.45 eV (55%) on average. One reference was measured in supercritical CO₂, and one is our slope through two measured rates. No barrier of a metal precursor, or on a nitride, was checked. As a rough test of energies, one molecule's ligand exchanges in r²SCAN+rVV10 released this share of a whole cycle's measured heat, which includes the film's condensation: 72% for Al₂O₃. These checks, and any counts of repeated searches, are from calculations in our DFT code, another code. On our DFT code's structures for 81 cases, VASP's barriers and energies differed from that code's by a mean 0.016 eV in r²SCAN+rVV10 (1.4% of their mean size), by 0.009 eV or less in HSE06-D3(BJ) and RPBE (under 1%), and by 0.031 eV in rev-vdW-DF2 (3%). In the 38 quickest of 64 cases that were repeated whole, r²SCAN+rVV10's values differed by a median 0.013 eV (1%). But three of those searches ended with another path or site, and had values up to fourfold, or 1.5 eV, apart. RPBE has no dispersion term, so can put a state that dispersion binds, as it does a large adsorbed molecule, far too high. The methods' agreement is therefore also counted without it. A value “on a cluster” is a hybrid's on the slab, corrected to the named method on a cluster that is cut from it, and so isn't independent of that hybrid's."}], "members": [{"member": "Si(100)-(2×1), with one H on each dimer atom", "r²SCAN+rVV10": 1.3, "CCSD(T) on a cluster": 1.49, "HSE06-D3(BJ)": 1.16, "rev-vdW-DF2": 1.08, "RPBE": 2.37, "ωB97M-V on a cluster": 1.39}, {"member": "hydroxylated monoclinic HfO₂(-111), with 2.3 terminal OH and 2.3 bridging OH per nm²", "note": "Its own record lists a doubt. Its largest rise ends at a product far above its lowest. Its barrier is out of a deeper well, in which a ligand has passed to the surface. Its saddle is very loose, or another motion's.", "r²SCAN+rVV10": -0.97, "HSE06-D3(BJ)": -1.02, "rev-vdW-DF2": -0.73, "RPBE": 0.73}, {"member": "hydroxylated α-Al₂O₃(0001), with 15.3 bridging OH per nm²", "note": "Its own record lists a doubt. Its largest rise ends at a product far above its lowest.", "r²SCAN+rVV10": 0.07, "HSE06-D3(BJ)": -0.04, "rev-vdW-DF2": 0.08, "RPBE": 1.3}, {"member": "α-cristobalite SiO₂(101) with 4.9 single silanols per nm²", "note": "Its own record lists a doubt.", "r²SCAN+rVV10": 0.35, "CCSD(T) on a cluster": 0.44, "HSE06-D3(BJ)": 0.31, "rev-vdW-DF2": 0.4, "RPBE": 1.34, "ωB97M-V on a cluster": 0.34}, {"member": "β-Si₃N₄(0001) with 6.0 NH₂ and 6.0 NH per nm²", "note": "Its own record lists a doubt.", "r²SCAN+rVV10": -0.05, "HSE06-D3(BJ)": -0.16, "rev-vdW-DF2": 0.05, "RPBE": 1.26, "ωB97M-V on a cluster": -0.09}], "agreement": {"margin": 0.03, "all methods but CCSD(T) on a cluster and RPBE and ωB97M-V on a cluster": {"on_each_member's_sign": {"agree": 3, "disagree": 2}, "on_each_pair's_order": {"agree": 9, "disagree": 0, "too_close_to_tell": 1}}, "all methods": {"on_each_member's_sign": {"agree": 2, "disagree": 3}, "on_each_pair's_order": {"agree": 9, "disagree": 0, "too_close_to_tell": 1}}, "HSE06-D3(BJ) against r²SCAN+rVV10": {"on_each_member's_sign": {"agree": 4, "disagree": 1}, "on_each_pair's_order": {"agree": 10, "disagree": 0}, "mean_difference": -0.09, "mean_absolute_difference_as_percent_of_the_mean_size": 16.4, "mean_absolute_difference_in_changes_between_members_as_percent_of_their_mean_size": 5.3}, "rev-vdW-DF2 against r²SCAN+rVV10": {"on_each_member's_sign": {"agree": 4, "disagree": 1}, "on_each_pair's_order": {"agree": 9, "disagree": 0, "too_close_to_tell": 1}, "mean_difference": 0.036, "mean_absolute_difference_as_percent_of_the_mean_size": 22.6, "mean_absolute_difference_in_changes_between_members_as_percent_of_their_mean_size": 20.4}, "RPBE against r²SCAN+rVV10": {"on_each_member's_sign": {"agree": 3, "disagree": 2}, "on_each_pair's_order": {"agree": 10, "disagree": 0}, "mean_difference": 1.26, "mean_absolute_difference_as_percent_of_the_mean_size": 229.9, "mean_absolute_difference_in_changes_between_members_as_percent_of_their_mean_size": 33.6}, "ωB97M-V on a cluster against r²SCAN+rVV10": {"on_each_member's_sign": {"agree": 3, "disagree": 0}, "on_each_pair's_order": {"agree": 3, "disagree": 0}, "mean_difference": 0.0133, "mean_absolute_difference_as_percent_of_the_mean_size": 8.2, "mean_absolute_difference_in_changes_between_members_as_percent_of_their_mean_size": 9.6}, "CCSD(T) on a cluster against r²SCAN+rVV10": {"on_each_member's_sign": {"agree": 2, "disagree": 0}, "on_each_pair's_order": {"agree": 1, "disagree": 0}, "mean_difference": 0.14, "mean_absolute_difference_as_percent_of_the_mean_size": 17.0, "mean_absolute_difference_in_changes_between_members_as_percent_of_their_mean_size": 10.5}}}, {"quantity": "the adsorption energy, in eV", "methods_and_checks": [{"for": ["Si(100)-(2×1), with one H on each dimer atom"], "about": "Plane-wave PAW DFT on slabs in VASP 6.6.1, with no zero-point terms. A learned potential proposed the structures, r²SCAN+rVV10 converged them, and any other method is a single point on those. This sort of step hasn't been checked against measurements. Where 17 of our saddles' energies from the gas were set against experiments, mostly for small molecules on silicon and metals, r²SCAN+rVV10 was off by 0.38 eV on average (70% of their mean size), and too low in 16. On the same structures the error was 0.30 eV (55%) in rev-vdW-DF2, 0.28 eV (51%) in RPBE. These checks, and any counts of repeated searches, are from calculations in our DFT code, another code. On our DFT code's structures for 81 cases, VASP's barriers and energies differed from that code's by a mean 0.016 eV in r²SCAN+rVV10 (1.4% of their mean size), by 0.009 eV or less in HSE06-D3(BJ) and RPBE (under 1%), and by 0.031 eV in rev-vdW-DF2 (3%). In the 38 quickest of 64 cases that were repeated whole, r²SCAN+rVV10's values differed by a median 0.013 eV (1%). But three of those searches ended with another path or site, and had values up to fourfold, or 1.5 eV, apart. RPBE has no dispersion term, so can put a state that dispersion binds, as it does a large adsorbed molecule, far too high. The methods' agreement is therefore also counted without it. A value “on a cluster” is a hybrid's on the slab, corrected to the named method on a cluster that is cut from it, and so isn't independent of that hybrid's."}, {"for": ["hydroxylated monoclinic HfO₂(-111), with 2.3 terminal OH and 2.3 bridging OH per nm²", "hydroxylated α-Al₂O₃(0001), with 15.3 bridging OH per nm²"], "about": "Plane-wave PAW DFT on slabs in VASP 6.6.1, with no zero-point terms. A learned potential proposed the structures, r²SCAN+rVV10 converged them, and any other method is a single point on those. This sort of step missed our check against measurements. Against 4 measured apparent activation energies, of silanes with silica's OH and of water with Al–CH₃, with zero-point terms added, r²SCAN+rVV10 was off by 0.27 eV on average (31% of their mean size), and too low in 2. On the same structures the error was 0.26 eV (30%) in HSE06-D3(BJ), 0.28 eV (33%) in rev-vdW-DF2, 0.48 eV (56%) in RPBE. Of 5 differences over 0.3 eV between those cases, r²SCAN+rVV10 had the right sign in 3, and was off by 0.45 eV (55%) on average. One reference was measured in supercritical CO₂, and one is our slope through two measured rates. No barrier of a metal precursor, or on a nitride, was checked. As a rough test of energies, one molecule's ligand exchanges in r²SCAN+rVV10 released this share of a whole cycle's measured heat, which includes the film's condensation: 72% for Al₂O₃. These checks, and any counts of repeated searches, are from calculations in our DFT code, another code. On our DFT code's structures for 81 cases, VASP's barriers and energies differed from that code's by a mean 0.016 eV in r²SCAN+rVV10 (1.4% of their mean size), by 0.009 eV or less in HSE06-D3(BJ) and RPBE (under 1%), and by 0.031 eV in rev-vdW-DF2 (3%). In the 38 quickest of 64 cases that were repeated whole, r²SCAN+rVV10's values differed by a median 0.013 eV (1%). But three of those searches ended with another path or site, and had values up to fourfold, or 1.5 eV, apart. RPBE has no dispersion term, so can put a state that dispersion binds, as it does a large adsorbed molecule, far too high. The methods' agreement is therefore also counted without it."}, {"for": ["α-cristobalite SiO₂(101) with 4.9 single silanols per nm²", "β-Si₃N₄(0001) with 6.0 NH₂ and 6.0 NH per nm²"], "about": "Plane-wave PAW DFT on slabs in VASP 6.6.1, with no zero-point terms. A learned potential proposed the structures, r²SCAN+rVV10 converged them, and any other method is a single point on those. This sort of step missed our check against measurements. Against 4 measured apparent activation energies, of silanes with silica's OH and of water with Al–CH₃, with zero-point terms added, r²SCAN+rVV10 was off by 0.27 eV on average (31% of their mean size), and too low in 2. On the same structures the error was 0.26 eV (30%) in HSE06-D3(BJ), 0.28 eV (33%) in rev-vdW-DF2, 0.48 eV (56%) in RPBE. Of 5 differences over 0.3 eV between those cases, r²SCAN+rVV10 had the right sign in 3, and was off by 0.45 eV (55%) on average. One reference was measured in supercritical CO₂, and one is our slope through two measured rates. No barrier of a metal precursor, or on a nitride, was checked. As a rough test of energies, one molecule's ligand exchanges in r²SCAN+rVV10 released this share of a whole cycle's measured heat, which includes the film's condensation: 72% for Al₂O₃. These checks, and any counts of repeated searches, are from calculations in our DFT code, another code. On our DFT code's structures for 81 cases, VASP's barriers and energies differed from that code's by a mean 0.016 eV in r²SCAN+rVV10 (1.4% of their mean size), by 0.009 eV or less in HSE06-D3(BJ) and RPBE (under 1%), and by 0.031 eV in rev-vdW-DF2 (3%). In the 38 quickest of 64 cases that were repeated whole, r²SCAN+rVV10's values differed by a median 0.013 eV (1%). But three of those searches ended with another path or site, and had values up to fourfold, or 1.5 eV, apart. RPBE has no dispersion term, so can put a state that dispersion binds, as it does a large adsorbed molecule, far too high. The methods' agreement is therefore also counted without it. A value “on a cluster” is a hybrid's on the slab, corrected to the named method on a cluster that is cut from it, and so isn't independent of that hybrid's."}], "members": [{"member": "Si(100)-(2×1), with one H on each dimer atom", "r²SCAN+rVV10": -0.34, "CCSD(T) on a cluster": -0.44, "HSE06-D3(BJ)": -0.48, "rev-vdW-DF2": -0.36, "RPBE": 0.26, "ωB97M-V on a cluster": -0.45}, {"member": "hydroxylated monoclinic HfO₂(-111), with 2.3 terminal OH and 2.3 bridging OH per nm²", "note": "Its own record lists a doubt. Its largest rise ends at a product far above its lowest. Its barrier is out of a deeper well, in which a ligand has passed to the surface.", "r²SCAN+rVV10": -1.53, "HSE06-D3(BJ)": -1.62, "rev-vdW-DF2": -1.16, "RPBE": 0.5}, {"member": "hydroxylated α-Al₂O₃(0001), with 15.3 bridging OH per nm²", "note": "Its own record lists a doubt. Its largest rise ends at a product far above its lowest.", "r²SCAN+rVV10": -0.5, "HSE06-D3(BJ)": -0.62, "rev-vdW-DF2": -0.45, "RPBE": 0.24}, {"member": "α-cristobalite SiO₂(101) with 4.9 single silanols per nm²", "note": "Its own record lists a doubt.", "r²SCAN+rVV10": -0.45, "CCSD(T) on a cluster": -0.48, "HSE06-D3(BJ)": -0.51, "rev-vdW-DF2": -0.39, "RPBE": 0.27, "ωB97M-V on a cluster": -0.5}, {"member": "β-Si₃N₄(0001) with 6.0 NH₂ and 6.0 NH per nm²", "note": "Its own record lists a doubt.", "r²SCAN+rVV10": -0.61, "HSE06-D3(BJ)": -0.75, "rev-vdW-DF2": -0.53, "RPBE": 0.7, "ωB97M-V on a cluster": -0.66}], "agreement": {"margin": 0.03, "all methods but CCSD(T) on a cluster and RPBE and ωB97M-V on a cluster": {"on_each_member's_sign": {"agree": 5, "disagree": 0}, "on_each_pair's_order": {"agree": 9, "disagree": 0, "too_close_to_tell": 1}}, "all methods": {"on_each_member's_sign": {"agree": 0, "disagree": 5}, "on_each_pair's_order": {"agree": 1, "disagree": 6, "too_close_to_tell": 3}}, "HSE06-D3(BJ) against r²SCAN+rVV10": {"on_each_member's_sign": {"agree": 5, "disagree": 0}, "on_each_pair's_order": {"agree": 9, "disagree": 0, "too_close_to_tell": 1}, "mean_difference": -0.11, "mean_absolute_difference_as_percent_of_the_mean_size": 16.0, "mean_absolute_difference_in_changes_between_members_as_percent_of_their_mean_size": 8.3}, "rev-vdW-DF2 against r²SCAN+rVV10": {"on_each_member's_sign": {"agree": 5, "disagree": 0}, "on_each_pair's_order": {"agree": 9, "disagree": 0, "too_close_to_tell": 1}, "mean_difference": 0.108, "mean_absolute_difference_as_percent_of_the_mean_size": 16.9, "mean_absolute_difference_in_changes_between_members_as_percent_of_their_mean_size": 31.9}, "RPBE against r²SCAN+rVV10": {"on_each_member's_sign": {"agree": 0, "disagree": 5}, "on_each_pair's_order": {"agree": 1, "disagree": 6, "too_close_to_tell": 3}, "mean_difference": 1.08, "mean_absolute_difference_as_percent_of_the_mean_size": 157.4, "mean_absolute_difference_in_changes_between_members_as_percent_of_their_mean_size": 135.8}, "ωB97M-V on a cluster against r²SCAN+rVV10": {"on_each_member's_sign": {"agree": 3, "disagree": 0}, "on_each_pair's_order": {"agree": 3, "disagree": 0}, "mean_difference": -0.07, "mean_absolute_difference_as_percent_of_the_mean_size": 15.0, "mean_absolute_difference_in_changes_between_members_as_percent_of_their_mean_size": 22.2}, "CCSD(T) on a cluster against r²SCAN+rVV10": {"on_each_member's_sign": {"agree": 2, "disagree": 0}, "on_each_pair's_order": {"agree": 1, "disagree": 0}, "mean_difference": -0.065, "mean_absolute_difference_as_percent_of_the_mean_size": 16.5, "mean_absolute_difference_in_changes_between_members_as_percent_of_their_mean_size": 63.6}}}, {"quantity": "the reaction energy, in eV", "methods_and_checks": [{"for": ["Si(100)-(2×1), with one H on each dimer atom"], "about": "Plane-wave PAW DFT on slabs in VASP 6.6.1, with no zero-point terms. A learned potential proposed the structures, r²SCAN+rVV10 converged them, and any other method is a single point on those. This sort of step hasn't been checked against measurements. Where 17 of our saddles' energies from the gas were set against experiments, mostly for small molecules on silicon and metals, r²SCAN+rVV10 was off by 0.38 eV on average (70% of their mean size), and too low in 16. On the same structures the error was 0.30 eV (55%) in rev-vdW-DF2, 0.28 eV (51%) in RPBE. These checks, and any counts of repeated searches, are from calculations in our DFT code, another code. On our DFT code's structures for 81 cases, VASP's barriers and energies differed from that code's by a mean 0.016 eV in r²SCAN+rVV10 (1.4% of their mean size), by 0.009 eV or less in HSE06-D3(BJ) and RPBE (under 1%), and by 0.031 eV in rev-vdW-DF2 (3%). In the 38 quickest of 64 cases that were repeated whole, r²SCAN+rVV10's values differed by a median 0.013 eV (1%). But three of those searches ended with another path or site, and had values up to fourfold, or 1.5 eV, apart. RPBE has no dispersion term, so can put a state that dispersion binds, as it does a large adsorbed molecule, far too high. The methods' agreement is therefore also counted without it. A value “on a cluster” is a hybrid's on the slab, corrected to the named method on a cluster that is cut from it, and so isn't independent of that hybrid's."}, {"for": ["hydroxylated monoclinic HfO₂(-111), with 2.3 terminal OH and 2.3 bridging OH per nm²", "hydroxylated α-Al₂O₃(0001), with 15.3 bridging OH per nm²"], "about": "Plane-wave PAW DFT on slabs in VASP 6.6.1, with no zero-point terms. A learned potential proposed the structures, r²SCAN+rVV10 converged them, and any other method is a single point on those. This sort of step missed our check against measurements. Against 4 measured apparent activation energies, of silanes with silica's OH and of water with Al–CH₃, with zero-point terms added, r²SCAN+rVV10 was off by 0.27 eV on average (31% of their mean size), and too low in 2. On the same structures the error was 0.26 eV (30%) in HSE06-D3(BJ), 0.28 eV (33%) in rev-vdW-DF2, 0.48 eV (56%) in RPBE. Of 5 differences over 0.3 eV between those cases, r²SCAN+rVV10 had the right sign in 3, and was off by 0.45 eV (55%) on average. One reference was measured in supercritical CO₂, and one is our slope through two measured rates. No barrier of a metal precursor, or on a nitride, was checked. As a rough test of energies, one molecule's ligand exchanges in r²SCAN+rVV10 released this share of a whole cycle's measured heat, which includes the film's condensation: 72% for Al₂O₃. These checks, and any counts of repeated searches, are from calculations in our DFT code, another code. On our DFT code's structures for 81 cases, VASP's barriers and energies differed from that code's by a mean 0.016 eV in r²SCAN+rVV10 (1.4% of their mean size), by 0.009 eV or less in HSE06-D3(BJ) and RPBE (under 1%), and by 0.031 eV in rev-vdW-DF2 (3%). In the 38 quickest of 64 cases that were repeated whole, r²SCAN+rVV10's values differed by a median 0.013 eV (1%). But three of those searches ended with another path or site, and had values up to fourfold, or 1.5 eV, apart. RPBE has no dispersion term, so can put a state that dispersion binds, as it does a large adsorbed molecule, far too high. The methods' agreement is therefore also counted without it."}, {"for": ["α-cristobalite SiO₂(101) with 4.9 single silanols per nm²", "β-Si₃N₄(0001) with 6.0 NH₂ and 6.0 NH per nm²"], "about": "Plane-wave PAW DFT on slabs in VASP 6.6.1, with no zero-point terms. A learned potential proposed the structures, r²SCAN+rVV10 converged them, and any other method is a single point on those. This sort of step missed our check against measurements. Against 4 measured apparent activation energies, of silanes with silica's OH and of water with Al–CH₃, with zero-point terms added, r²SCAN+rVV10 was off by 0.27 eV on average (31% of their mean size), and too low in 2. On the same structures the error was 0.26 eV (30%) in HSE06-D3(BJ), 0.28 eV (33%) in rev-vdW-DF2, 0.48 eV (56%) in RPBE. Of 5 differences over 0.3 eV between those cases, r²SCAN+rVV10 had the right sign in 3, and was off by 0.45 eV (55%) on average. One reference was measured in supercritical CO₂, and one is our slope through two measured rates. No barrier of a metal precursor, or on a nitride, was checked. As a rough test of energies, one molecule's ligand exchanges in r²SCAN+rVV10 released this share of a whole cycle's measured heat, which includes the film's condensation: 72% for Al₂O₃. These checks, and any counts of repeated searches, are from calculations in our DFT code, another code. On our DFT code's structures for 81 cases, VASP's barriers and energies differed from that code's by a mean 0.016 eV in r²SCAN+rVV10 (1.4% of their mean size), by 0.009 eV or less in HSE06-D3(BJ) and RPBE (under 1%), and by 0.031 eV in rev-vdW-DF2 (3%). In the 38 quickest of 64 cases that were repeated whole, r²SCAN+rVV10's values differed by a median 0.013 eV (1%). But three of those searches ended with another path or site, and had values up to fourfold, or 1.5 eV, apart. RPBE has no dispersion term, so can put a state that dispersion binds, as it does a large adsorbed molecule, far too high. The methods' agreement is therefore also counted without it. A value “on a cluster” is a hybrid's on the slab, corrected to the named method on a cluster that is cut from it, and so isn't independent of that hybrid's."}], "members": [{"member": "Si(100)-(2×1), with one H on each dimer atom", "r²SCAN+rVV10": -0.27, "CCSD(T) on a cluster": -0.4, "HSE06-D3(BJ)": -0.52, "rev-vdW-DF2": -0.37, "RPBE": 0.22, "ωB97M-V on a cluster": -0.39}, {"member": "hydroxylated monoclinic HfO₂(-111), with 2.3 terminal OH and 2.3 bridging OH per nm²", "note": "Its own record lists a doubt. Its largest rise ends at a product far above its lowest. Its barrier is out of a deeper well, in which a ligand has passed to the surface.", "r²SCAN+rVV10": -0.88, "HSE06-D3(BJ)": -1.01, "rev-vdW-DF2": -0.64, "RPBE": 0.45}, {"member": "hydroxylated α-Al₂O₃(0001), with 15.3 bridging OH per nm²", "note": "Its own record lists a doubt. Its largest rise ends at a product far above its lowest.", "r²SCAN+rVV10": -0.41, "HSE06-D3(BJ)": -0.53, "rev-vdW-DF2": -0.35, "RPBE": 0.74}, {"member": "α-cristobalite SiO₂(101) with 4.9 single silanols per nm²", "note": "Its own record lists a doubt.", "r²SCAN+rVV10": 0.03, "CCSD(T) on a cluster": -0.2, "HSE06-D3(BJ)": -0.1, "rev-vdW-DF2": 0.09, "RPBE": 0.43, "ωB97M-V on a cluster": -0.14}, {"member": "β-Si₃N₄(0001) with 6.0 NH₂ and 6.0 NH per nm²", "note": "Its own record lists a doubt.", "r²SCAN+rVV10": -0.11, "HSE06-D3(BJ)": -0.29, "rev-vdW-DF2": -0.09, "RPBE": 0.5, "ωB97M-V on a cluster": -0.28}], "agreement": {"margin": 0.03, "all methods but CCSD(T) on a cluster and RPBE and ωB97M-V on a cluster": {"on_each_member's_sign": {"agree": 4, "disagree": 1}, "on_each_pair's_order": {"agree": 9, "disagree": 0, "too_close_to_tell": 1}}, "all methods": {"on_each_member's_sign": {"agree": 0, "disagree": 5}, "on_each_pair's_order": {"agree": 4, "disagree": 5, "too_close_to_tell": 1}}, "HSE06-D3(BJ) against r²SCAN+rVV10": {"on_each_member's_sign": {"agree": 4, "disagree": 0, "too_close_to_tell": 1}, "on_each_pair's_order": {"agree": 9, "disagree": 0, "too_close_to_tell": 1}, "mean_difference": -0.162, "mean_absolute_difference_as_percent_of_the_mean_size": 47.6, "mean_absolute_difference_in_changes_between_members_as_percent_of_their_mean_size": 14.6}, "rev-vdW-DF2 against r²SCAN+rVV10": {"on_each_member's_sign": {"agree": 4, "disagree": 0, "too_close_to_tell": 1}, "on_each_pair's_order": {"agree": 9, "disagree": 0, "too_close_to_tell": 1}, "mean_difference": 0.056, "mean_absolute_difference_as_percent_of_the_mean_size": 28.2, "mean_absolute_difference_in_changes_between_members_as_percent_of_their_mean_size": 34.0}, "RPBE against r²SCAN+rVV10": {"on_each_member's_sign": {"agree": 0, "disagree": 4, "too_close_to_tell": 1}, "on_each_pair's_order": {"agree": 4, "disagree": 5, "too_close_to_tell": 1}, "mean_difference": 0.796, "mean_absolute_difference_as_percent_of_the_mean_size": 234.1, "mean_absolute_difference_in_changes_between_members_as_percent_of_their_mean_size": 118.9}, "ωB97M-V on a cluster against r²SCAN+rVV10": {"on_each_member's_sign": {"agree": 2, "disagree": 0, "too_close_to_tell": 1}, "on_each_pair's_order": {"agree": 3, "disagree": 0}, "mean_difference": -0.153, "mean_absolute_difference_as_percent_of_the_mean_size": 112.2, "mean_absolute_difference_in_changes_between_members_as_percent_of_their_mean_size": 16.7}, "CCSD(T) on a cluster against r²SCAN+rVV10": {"on_each_member's_sign": {"agree": 1, "disagree": 0, "too_close_to_tell": 1}, "on_each_pair's_order": {"agree": 1, "disagree": 0}, "mean_difference": -0.18, "mean_absolute_difference_as_percent_of_the_mean_size": 120.0, "mean_absolute_difference_in_changes_between_members_as_percent_of_their_mean_size": 33.3}}}]}